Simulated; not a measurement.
{"formula": "Ni2BiAs", "space_group": "Pbcm", "property": "plasma frequency and Fermi velocity", "method": {"name": "r²SCAN", "program": "The DFT code and BoltzTraP2 26.3.1", "known_error": "In our tests on 28 metals, its plasma frequencies missed the measured ones by 13% in the median and were mostly too high, most of all in the magnets Fe and FeSn, at 1.7 and 2.6 times the measured."}, "notes": ["BoltzTraP2 interpolated the bands from 2340 irreducible k-points. The sums over the Fermi surface are at 300 K, without spin–orbit coupling. The plasma frequency is Drude's, unscreened. All electrons are taken to have one mean free path λ, which isn't calculated. Correlations that make electrons heavier are left out."], "values": {"plasma_frequency_eV": 4.77, "rms_fermi_velocity_1e5_m_per_s": 5.08, "resistivity_times_mean_free_path_1e-16_ohm_m2": 11.8, "lowest_plasma_frequency_eV": 4.53, "highest_plasma_frequency_eV": 4.92, "resistivity_times_mean_free_path_along_best_axis_1e-16_ohm_m2": 11.3, "resistivity_times_mean_free_path_along_worst_axis_1e-16_ohm_m2": 12.2}, "structure": {"cell": {"a": 7.6, "b": 6.726, "c": 5.215}, "sites": [["Ni", "4c", 0.0847, 0.25, 0], ["Ni", "4c", 0.6753, 0.25, 0], ["Bi", "4d", 0.3746, 0.0913, 0.25], ["As", "4d", 0.12, 0.5644, 0.25]], "relaxed_in": "r²SCAN", "starting_structure": "a calculated one from the Alexandria database"}, "ground_state": {"method": "r²SCAN", "program": "dft", "energy_above_hull_meV_per_atom": 68, "magnetic_order": "none"}, "notes_on_the_results": {"notes": ["The plasma frequency is 4.92 eV along a, 4.86 along b and 4.53 along c, with a root mean square of 4.77. On their own k-mesh, these sums have 0.56 states per eV and atom at the Fermi level.", "The resistivity times λ is 11.3 × 10⁻¹⁶ Ω m² along a, 11.9 along b and 12.2 along c, with a harmonic mean of 11.8."]}, "run_times": {"this_property": ["r²SCAN single point with band energies, 12 runs (16 atoms, 180 k-points): from 23 s (bands at 140 k-points) to 66 s (bands at 780 k-points) on 16 vCPUs (Intel Xeon), summing to 9.2 min.", "BoltzTraP2, band interpolation and Boltzmann transport, 5 runs (16 atoms): from 5 s (10 bands, 60 irreducible k-points) to 43 s (11 bands, 2,340 irreducible k-points) on 4 vCPUs (AMD EPYC), summing to 72 s.", "Together these used 2.5 vCPU-hours."]}}